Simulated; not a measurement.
{"property": "binding of a point defect to a dislocation", "host": "AlSb", "host_structure": "zinc-blende", "dislocation": "30° Shockley partial", "burgers_vector": "1/6⟨112⟩, 2.52 Å long", "line": "⟨110⟩", "glide_plane": "{111}", "core": "Al core", "form": "glide set, with its core atoms paired along the line", "defect": "Si in place of Sb", "series": ["Substitutes for Sb, and its vacancy, at the 30° Shockley partial (Al core) in AlSb, by defect", "Si in place of Sb at the dislocations of AlSb, by dislocation"], "definition": "The defect's energy in the perfect crystal less that at its best place found at the core, each over the same cell without it, so that a positive value means attraction. The defect is defined by the atoms added and removed, and may take any shape. The main value has the Fermi level at the middle of each method's own gap, and on each side the charge that HSE06 makes stable there, among those found. The cores' own bands keep their filling.", "cell": "A periodic cell of 576 atoms, 17.5 Å long along the line, has two straight dislocations of opposite sign, joined by a ribbon of intrinsic stacking fault. Each lies 21 Å from the nearest other, and the cell was strained to cancel its mean stress, except along the line. The two cores are chemically unlike, and can carry opposite charges, which shifts each one's electrostatic potential. One dislocation takes the defect.", "method": "Plane-wave PAW DFT in our DFT code, at 0 K, with no vibrations or spin–orbit coupling. Every run has a cutoff of 330 eV (the middle of its fade, and below the program's default for many elements), with our DFT code's larger frozen core for Sb, and Gaussian smearing of 0.01 eV. r²SCAN relaxed the structures, at its own lattice. The values in HSE06 and a dielectric-dependent r²SCAN hybrid (9.7% exact exchange, which is 1/ε∞ in r²SCAN) are single points on those. Each supercell's energy follows our DFT code's search for lower electronic states, magnetic ones included. The reference is a perfect supercell of 576 atoms with the same length along the line. Forces are under 0.02 eV/Å, at the k-point (¼, ¼, ¼). Charged cells have Kumagai and Oba's correction, with r²SCAN's static permittivity (a mean of 11.6), and the two cells are aligned by the potential at the atoms farthest from the cores. A charge counts only where our own test finds its carriers bound to the defect, and not spread through the cell or along a core. A carrier that only a hybrid's own relaxation would trap is missed.", "search": "At the core the learned potential PET-MAD made 68 relaxations, from unlike sites and from random leaps. At each charge of the main search another learned potential relaxed 48 starts. DFT relaxed 23 structures: the lowest of those and some sites picked for their strain or bonding, and at other charges its own lowest and some with a bond opened. The perfect crystal was searched likewise, with 3 in DFT.", "known_errors": "This kind of calculation missed its small check against measurements. In Si, r²SCAN binds neutral O 44% and neutral B 90% more strongly than measured, and neutral Au 53% more weakly, though measurements average over sites. A weaker check of sites, mostly against images of nitride alloys, passed with 9 of 10: in eight cases in GaN, AlN and diamond (four from one experiment) r²SCAN puts the solute on the observed side of the core, as its size alone would, and in GaN it picks the dislocation that gathers more Al, but not the one that gathers more Mg. Binding energies in other hosts, and the charge levels, are unchecked. In 15 repeats, a cell with 1.8 times the atoms changed r²SCAN's binding by 0.025 eV (3%) on average, and by up to 0.08 eV (20%) for a charged dopant in GaAs. In 5, a longer line changed it by 0.016 eV (1%) on average. In 29 random cases, two searches from different seeds, one twice as wide and neither with exchanges of atoms, gave main values within 0.05 eV in 25. For a vacancy and an interstitial in SiC they differed by 0.6 and 0.7 eV (19 and 66%). In 6 cases the energy at some charge differed by over 0.1 eV, so the other charges and the levels are less sure. On 67 bindings in 14 semiconductors, r²SCAN in VASP differed by 0.024 eV (2%) on average, and at most by 0.18 eV (43%), for Cu in InP. That leaves out five in which VASP ended in another spin state, and those in which it gave no value. In 58 tests of r²SCAN, PBEsol and RPBE on small cells, these settings gave forces within 0.5% of those at 600 eV with the default cores.", "doubts": ["A charged defect's binding here includes the electrostatic potential of a charged line, which depends on the distance to the other core, and in a real crystal on its screening.", "Some of these results are doubtful; see the notes after them."], "charge": {"at_the_core": -1, "in_the_perfect_crystal": -1}, "binding_energy_eV": {"r²SCAN": -0.05, "HSE06": -0.06, "dielectric-dependent r²SCAN hybrid": -0.05}, "agreement": "All find repulsion. They span 0.01 eV, or 19% of their mean size.", "by_charge": {"+3": {"r²SCAN at the core": "leaves holes in a band", "r²SCAN in the perfect crystal": "not calculated"}, "+2": {"r²SCAN at the core": "leaves holes in a band", "r²SCAN in the perfect crystal": "not calculated"}, "+1": {"r²SCAN at the core": "4 Al at 2.40–2.54 Å, 0.0 μB", "r²SCAN in the perfect crystal": "leaves holes in a band"}, "0": {"r²SCAN at the core": "4 Al at 2.43–2.51 Å, 1.0 μB", "r²SCAN in the perfect crystal": "leaves holes in a band"}, "−1": {"r²SCAN at the core": "4 Al at 2.42–2.45 Å, 0.0 μB", "r²SCAN in the perfect crystal": "4 Al at 2.46 Å, 0.0 μB", "binding_eV": {"r²SCAN": -0.05, "HSE06": -0.06}}}, "charge_levels": {"about": "Transitions between the charges that count, in eV above the perfect crystal's valence edge, so with no shallow, hydrogen-like ones. HSE06 has only the charges that r²SCAN makes stable, or nearly so, in or near its gap, at the core or in the crystal. The core's are given only within the window in which the clean core stays neutral, as judged by the clean array's bands and by opening a bond to trap two carriers.", "r²SCAN": {"crystal's_gap": 1.52, "in_the_perfect_crystal": "none found", "window": [0.14, 1.0], "at_the_core": {"+1/−1": 0.4}, "binding_eV_with_the_Fermi_level_at_the_window's_ends": [0.47, -0.05]}, "HSE06": {"crystal's_gap": 1.79, "in_the_perfect_crystal": "none found", "window": [0.28, 1.35], "at_the_core": {"+1/−1": 0.58}, "binding_eV_with_the_Fermi_level_at_the_window's_ends": [0.55, -0.06]}}, "by_place": {"about": "r²SCAN's binding at each unlike place that it relaxed, with the charge −1 there and in the perfect crystal. It leaves out 1 where the defect didn't hold that charge or the other dislocation changed, which may be lower.", "columns": ["x from the core's middle (Å)", "y", "the clean site's volume (% over the crystal's)", "nearest atoms", "binding (eV)"], "rows": [[9.6, -11.4, 0.0, "4 Al at 2.45–2.46 Å", 0.01, "between the dislocations"], [-1.2, 6.6, -2.4, "4 Al at 2.42–2.45 Å", -0.05], [-6.0, -0.6, -0.7, "4 Al at 2.43–2.47 Å", -0.09], [-3.6, 3.0, -1.3, "4 Al at 2.43–2.46 Å", -0.1], [-0.5, -4.1, 3.7, "4 Al at 2.44–2.54 Å", -0.19], [-2.3, -0.6, -0.1, "4 Al at 2.43–2.45 Å", -0.2], [0.1, 3.1, -0.2, "4 Al at 2.42–2.45 Å", -0.21], [2.4, -0.6, 0.7, "4 Al at 2.43–2.47 Å", -0.22], [2.2, -0.6, 9.5, "4 Al at 2.46–2.49 Å", -0.33]]}, "structures_in_r²SCAN": {"about": "Of the main states. Atoms are given in Å from the guest, with z along the line, and at the core y normal to {111}. The crystal's nearest neighbours are 2.68 Å apart. A Löwdin charge depends on its basis, and suits only a comparison of the two places.", "clean_core": {"period_ang": 8.74, "in_8.74_ang_of_line": {"rings_of_3_4_5_or_7_atoms": {"5": 3}, "atoms_without_their_four_usual_neighbours": {"Al bonded to 1 Al and 3 Sb": 2}}, "shortest_and_longest_bonds_ang": {"Al–Sb": [2.63, 2.77], "Al–Al": [2.62, 2.62]}, "least_and_greatest_bond_angle_deg": [86, 129]}, "at_the_core": {"ang_from_the_core's_middle": 6.7, "side": "the extra half-plane's (compressed)", "clean_site's_Voronoi_volume_percent_over_the_crystal's": -2.4, "clean_site's_neighbours": {"Al": 4}, "electron's_potential_energy_at_the_clean_site_over_the_far_atoms'_eV": 0.18, "nearest_atoms": "4 Al at 2.42–2.45 Å", "ang_off_its_site": 0.01, "host_atoms_that_moved_over_0.3_bonds": 0, "Lowdin_charge_e": -0.38, "moment_added_to_the_cell_muB": 0.0, "charge_correction_eV": 0.05, "atoms": ["Si 0.00 0.00 0.00", "Al 0.04 -2.42 0.01", "Al -1.13 0.73 -2.01", "Al 2.33 0.72 -0.12", "Al -1.14 0.74 2.03", "Sb -3.69 -0.13 -2.04", "Sb -1.25 3.42 -2.15", "Sb 2.53 3.40 -0.10", "Sb -1.25 3.42 2.21", "Sb 3.77 -0.06 2.00", "Sb 1.23 -3.52 -2.14", "Sb 1.27 -3.55 2.10", "Sb 0.01 -0.08 4.32", "Sb 0.01 -0.08 -4.33", "Sb -3.68 -0.12 2.30", "Sb -2.35 -3.68 0.19", "Sb 3.76 -0.06 -2.30"]}, "in_the_perfect_crystal": {"nearest_atoms": "4 Al at 2.46 Å", "ang_off_its_site": 0.0, "host_atoms_that_moved_over_0.3_bonds": 0, "Lowdin_charge_e": -0.36, "moment_added_to_the_cell_muB": 0.0, "charge_correction_eV": 0.05, "atoms": ["Si 0.00 0.00 0.00", "Al 2.32 0.82 0.00", "Al 0.00 -2.46 0.00", "Al -1.16 0.82 -2.01", "Al -1.16 0.82 2.01", "Sb 3.75 0.01 2.15", "Sb 1.24 -3.54 2.15", "Sb 2.51 3.52 0.00", "Sb 1.24 -3.54 -2.15", "Sb -1.26 3.52 2.17", "Sb 3.75 0.01 -2.15", "Sb -1.26 3.52 -2.17", "Sb -2.48 -3.54 0.00", "Sb -3.74 0.01 -2.17", "Sb -3.74 0.01 2.17", "Sb -0.02 0.01 4.33", "Sb -0.02 0.01 -4.33"]}}, "notes_on_the_results": {"doubts": ["The defect is hardly bound or is repelled, so the value is only that of the best place tried, 7 Å from the core's middle, and would tend to zero farther out."]}, "run_times": ["r²SCAN relaxation of the host alone in the dipole's cell, with a search for lower electronic states, in our DFT code (576 atoms): 37 s on one H100.", "a search of a defect's sites and shapes, with the learned potential PET-MAD, 2 runs (576 atoms): 182 to 199 s each on 16 vCPUs (AMD EPYC).", "r²SCAN relaxation of the defect in the dipole's cell, with a search for lower electronic states, in our DFT code, 23 runs (576 atoms): 34 to 272 s each on one H100.", "relaxations with a learned potential, and not DFT, 8 runs (576 atoms): 3 to 13 s each on one shared H100.", "r²SCAN relaxation of the host after the guest has left, in the dipole's cell, with a search for lower electronic states, in our DFT code (576 atoms): 50 s on one H100.", "HSE06 single point of the defect in the dipole's cell, with a search for lower electronic states, in our DFT code, 3 runs (576 atoms): 63 to 67 s each on one H100.", "HSE06 single point of the host alone in the dipole's cell, with a search for lower electronic states, in our DFT code (576 atoms): 66 s on one H100.", "r²SCAN relaxation of carriers that the clean core traps, in the dipole's cell, with a search for lower electronic states, in our DFT code, 2 runs (576 atoms): 34 to 206 s each on one H100.", "HSE06 single point of carriers that the clean core traps, in the dipole's cell, with a search for lower electronic states, in our DFT code (576 atoms): 61 s on one H100.", "dielectric-dependent r²SCAN hybrid single point of the defect in the dipole's cell, with a search for lower electronic states, in our DFT code (576 atoms): 92 s on one H100.", "dielectric-dependent r²SCAN hybrid single point of the host alone in the dipole's cell, with a search for lower electronic states, in our DFT code (576 atoms): 89 s on one H100.", "r²SCAN relaxation of the host alone in the perfect supercell, with a search for lower electronic states, in our DFT code (576 atoms): 31 s on one H100.", "r²SCAN relaxation of the defect in the perfect supercell, with a search for lower electronic states, in our DFT code, 3 runs (576 atoms): 34 to 67 s each on one H100.", "HSE06 single point of the defect in the perfect supercell, with a search for lower electronic states, in our DFT code (576 atoms): 67 s on one H100.", "HSE06 single point of the host alone in the perfect supercell, with a search for lower electronic states, in our DFT code (576 atoms): 67 s on one H100.", "dielectric-dependent r²SCAN hybrid single point of the defect in the perfect supercell, with a search for lower electronic states, in our DFT code (576 atoms): 91 s on one H100.", "dielectric-dependent r²SCAN hybrid single point of the host alone in the perfect supercell, with a search for lower electronic states, in our DFT code (576 atoms): 93 s on one H100."]}